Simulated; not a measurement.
{"formula": "Li11TiP5", "space_group": "Cm", "property": "orbital make-up of the electronic states", "method": {"name": "r²SCAN, with Löwdin's projections of the states", "program": "our DFT code", "known_error": "In our tests on 61 crystals, our DFT code and VASP agreed within 0.05 eV on a centre and 1 point on a share nine times in ten, but another choice of orbitals often changes a share by 10 to 60% of itself, and typically moves a centre by 0.1 eV, or by 0.3 for an early metal's d and 0.7 for a metal's p."}, "notes": ["Our DFT code projects the states on free atoms' orbitals, made orthogonal by Löwdin's method, and our own script averages over energy, so counts and shares are approximate.", "A shell's centre is the mean energy of the middle 80% of its filled states, over all its element's atoms, and its marks are the means around their 10% and 90% points. Its count includes its share of the bonds, so a formally empty shell has one too.", "Energies are from the valence-band top, and states are counted down to −17 eV. A shell may have gaps between its marks, so its centre is a mean and needn't be a level. Weight in a distant band can pull a mark far out, and the centre too.", "The shares of the highest filled and the lowest empty state are means over any states that are degenerate with them. Those within 0.3 eV can differ, since a flatter band nearby can outweigh that state.", "The rest of the states lies in shells that aren't named, such as most elements' outer s, or in no orbital, as between the atoms. Most metals' empty p shells aren't projected on, so their neighbours' counts and shares take in part of that weight."], "caution": "The crystal's structure or ground state is in some doubt; see the notes after the results.", "values": {"filled_shells": {"Ti 3d": {"electrons_per_atom": 2.7, "centre_eV": -2.2, "lower_mark_eV": null, "upper_mark_eV": -1.0}, "P 3p": {"electrons_per_atom": 4.7, "centre_eV": -1.88, "lower_mark_eV": -3.2, "upper_mark_eV": -0.7}}, "shares_within_0.3_eV_of_the_valence_band_top_percent": {"P 3p": 92, "Ti 3d": 2, "the rest": 6}, "shares_within_0.3_eV_of_the_conduction_band_bottom_percent": {"Ti 3d": 74, "P 3p": 11, "the rest": 15}, "shares_of_the_highest_filled_state_percent": {"P 3p": 95, "Ti 3d": 2, "the rest": 3}, "shares_of_the_lowest_empty_state_percent": {"Ti 3d": 73, "P 3p": 8, "the rest": 18}}, "structure": {"cell": {"a": 13.988, "b": 4.126, "c": 10.346, "beta": 119.06}, "sites": [["Li", "2a", 0, 0, 0], ["Li", "2a", -0.0893, 0, 0.7033], ["Li", "2a", -0.0008, 0, 0.4964], ["Li", "2a", 0.1759, 0, 0.2843], ["Li", "2a", 0.2196, 0, 0.5909], ["Li", "2a", 0.1721, 0, 0.7935], ["Li", "2a", 0.3975, 0, 0.5388], ["Li", "2a", 0.395, 0, 0.0768], ["Li", "2a", 0.574, 0, 0.3827], ["Li", "2a", 0.5832, 0, 0.8774], ["Li", "2a", 0.7909, 0, 0.8238], ["Ti", "2a", 0.7953, 0, 0.1964], ["P", "2a", 0.2041, 0, 0.0605], ["P", "2a", 0.3933, 0, 0.8317], ["P", "2a", 0.5983, 0, 0.641], ["P", "2a", 0.7862, 0, 0.4192], ["P", "2a", 0.974, 0, 0.2347]], "relaxed_in": "r²SCAN", "starting_structure": "a calculated one from the Materials Project"}, "ground_state": {"method": "r²SCAN", "program": "our DFT code", "energy_above_hull_meV_per_atom": 19, "magnetic_order": "none"}, "notes_on_the_results": {"notes": ["Part of Ti 3d lies far down, among the s bands, which pull its lower mark down to −5.0 eV, so that isn't given as a value.", "The remaining notes are on the crystal's structure and ground state.", "The crystal's relaxation moved far from the starting structure.", "At its size, the gap in r²SCAN is typically 20 to 40% too narrow, by our tests, and can be under half the real one."]}, "run_times": {"this_property": ["Our DFT code, r²SCAN single point with density of states (17 atoms, 8×8×8 k-mesh, 15×15×15 k-mesh for the density of states): 4.0 min on 16 vCPUs (Intel Xeon)."]}}